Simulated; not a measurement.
{"formula": "Au3F8", "space_group": "P2_1/c", "property": "shifts of the vibrations at Γ with pressure", "method": {"name": "harmonic modes at Γ, from force constants by displacements in r²SCAN+rVV10, in cells with 2% less and more volume, with the shape and atoms relaxed, in the same magnetic order", "program": "The DFT code, with our own scripts for the modes and their slopes", "known_error": "We haven't tested a magnet's slopes against measurement, but in 14 insulators without moments, half of 62 measured slopes, all under 10 cm⁻¹ per GPa, were met within 0.4."}, "notes": ["A Grüneisen parameter is −d ln ν/d ln V, and a slope is that times the frequency over the bulk modulus, both at zero pressure and 0 K.", "Under 50 cm⁻¹ neither a Grüneisen parameter nor a slope counts as a value, since a small error in the forces can change them much.", "In our tests, two codes' Grüneisen parameters differed by up to 0.15 for lines above 170 cm⁻¹, and mostly by up to 0.4 for those from 90 to 150, and none under 90 was compared. For a line near 90 cm⁻¹ that pressure softens fast, they were −5.9 and −4.4.", "Polar modes are taken at their transverse frequencies.", "The cell's angles change too, so the axes' changes needn't add up to the volume's.", "The values leave out spin–orbit coupling.", "The remaining notes are on the crystal's structure and ground state.", "Without a U, the gap in r²SCAN+rVV10 of a compound with moments on an open d shell can be several times too narrow.", "r²SCAN+rVV10 can choose the wrong magnetic order, or give one to a crystal that really has none."], "caution": "Some of these results are doubtful; see the notes after them.", "values": {"highest_mode_slope_cm-1_per_GPa": 1.6, "highest_mode_gruneisen_parameter": 0.08, "least_gruneisen_parameter_of_modes_from_50_cm-1": -0.03, "modes": [{"frequency_cm-1": 38, "symmetry": "Ag", "allowed_in": "Raman", "gruneisen_parameter": null, "slope_cm-1_per_GPa": null, "kinetic_energy_and_motion": "Au 72%, F 28%"}, {"frequency_cm-1": 42, "symmetry": "Au", "allowed_in": "infrared", "gruneisen_parameter": null, "slope_cm-1_per_GPa": null, "kinetic_energy_and_motion": "Au 72%, F 28%"}, {"frequency_cm-1": 50, "symmetry": "Au", "allowed_in": "infrared", "gruneisen_parameter": null, "slope_cm-1_per_GPa": null, "kinetic_energy_and_motion": "Au 77%, F 23%"}, {"frequency_cm-1": 52, "symmetry": "Ag", "allowed_in": "Raman", "gruneisen_parameter": 2.3, "slope_cm-1_per_GPa": 3.9, "kinetic_energy_and_motion": "Au 73%, F 27%"}, {"frequency_cm-1": 63, "symmetry": "Bg", "allowed_in": "Raman", "gruneisen_parameter": 2.0, "slope_cm-1_per_GPa": 4.0, "kinetic_energy_and_motion": "Au 72%, F 28%"}, {"frequency_cm-1": 64, "symmetry": "Bu", "allowed_in": "infrared", "gruneisen_parameter": 0.4, "slope_cm-1_per_GPa": 0.8, "kinetic_energy_and_motion": "Au 85%"}, {"frequency_cm-1": 65, "symmetry": "Bg", "allowed_in": "Raman", "gruneisen_parameter": 1.8, "slope_cm-1_per_GPa": 3.8, "kinetic_energy_and_motion": "Au 70%, F 30%"}, {"frequency_cm-1": 70, "symmetry": "Ag", "allowed_in": "Raman", "gruneisen_parameter": 0.5, "slope_cm-1_per_GPa": 1.0, "kinetic_energy_and_motion": "Au 68%, F 32%"}, {"frequency_cm-1": 75, "symmetry": "Au", "allowed_in": "infrared", "gruneisen_parameter": 1.2, "slope_cm-1_per_GPa": 2.9, "kinetic_energy_and_motion": "Au 62%, F 38%"}, {"frequency_cm-1": 82, "symmetry": "Bu", "allowed_in": "infrared", "gruneisen_parameter": 1.4, "slope_cm-1_per_GPa": 3.6, "kinetic_energy_and_motion": "Au 78%, F 22%"}, {"frequency_cm-1": 87, "symmetry": "Au", "allowed_in": "infrared", "gruneisen_parameter": 1.7, "slope_cm-1_per_GPa": 4.7, "kinetic_energy_and_motion": "Au 90%"}, {"frequency_cm-1": 90, "symmetry": "Bu", "allowed_in": "infrared", "gruneisen_parameter": 1.0, "slope_cm-1_per_GPa": 2.9, "kinetic_energy_and_motion": "F 50%, Au 50%"}, {"frequency_cm-1": 93, "symmetry": "Bg", "allowed_in": "Raman", "gruneisen_parameter": 1.6, "slope_cm-1_per_GPa": 4.7, "kinetic_energy_and_motion": "Au 82%, F 18%"}, {"frequency_cm-1": 98, "symmetry": "Au", "allowed_in": "infrared", "gruneisen_parameter": 1.2, "slope_cm-1_per_GPa": 3.9, "kinetic_energy_and_motion": "F 51%, Au 49%"}, {"frequency_cm-1": 107, "symmetry": "Bu", "allowed_in": "infrared", "gruneisen_parameter": 0.1, "slope_cm-1_per_GPa": 0.5, "kinetic_energy_and_motion": "Au 84%, F 16%"}, {"frequency_cm-1": 122, "symmetry": "Au", "allowed_in": "infrared", "gruneisen_parameter": 1.4, "slope_cm-1_per_GPa": 5.7, "kinetic_energy_and_motion": "F 69%, Au 31%"}, {"frequency_cm-1": 124, "symmetry": "Ag", "allowed_in": "Raman", "gruneisen_parameter": 1.7, "slope_cm-1_per_GPa": 6.7, "kinetic_energy_and_motion": "F 92%"}, {"frequency_cm-1": 129, "symmetry": "Bg", "allowed_in": "Raman", "gruneisen_parameter": 2.6, "slope_cm-1_per_GPa": 10.9, "kinetic_energy_and_motion": "F 96%"}, {"frequency_cm-1": 143, "symmetry": "Bu", "allowed_in": "infrared", "gruneisen_parameter": 1.0, "slope_cm-1_per_GPa": 4.8, "kinetic_energy_and_motion": "F 70%, Au 30%"}, {"frequency_cm-1": 152, "symmetry": "Bu", "allowed_in": "infrared", "gruneisen_parameter": 1.6, "slope_cm-1_per_GPa": 8.0, "kinetic_energy_and_motion": "F 93%"}, {"frequency_cm-1": 153, "symmetry": "Bg", "allowed_in": "Raman", "gruneisen_parameter": 1.5, "slope_cm-1_per_GPa": 7.4, "kinetic_energy_and_motion": "F 91%"}, {"frequency_cm-1": 155, "symmetry": "Au", "allowed_in": "infrared", "gruneisen_parameter": 0.9, "slope_cm-1_per_GPa": 4.5, "kinetic_energy_and_motion": "F 64%, Au 36%"}, {"frequency_cm-1": 161, "symmetry": "Ag", "allowed_in": "Raman", "gruneisen_parameter": 1.3, "slope_cm-1_per_GPa": 6.6, "kinetic_energy_and_motion": "F 87%"}, {"frequency_cm-1": 182, "symmetry": "Ag", "allowed_in": "Raman", "gruneisen_parameter": 1.12, "slope_cm-1_per_GPa": 6.5, "kinetic_energy_and_motion": "F 90%"}, {"frequency_cm-1": 198, "symmetry": "Bu", "allowed_in": "infrared", "gruneisen_parameter": 0.86, "slope_cm-1_per_GPa": 5.5, "kinetic_energy_and_motion": "F 72%, Au 28%"}, {"frequency_cm-1": 200, "symmetry": "Bg", "allowed_in": "Raman", "gruneisen_parameter": 0.18, "slope_cm-1_per_GPa": 1.2, "kinetic_energy_and_motion": "F 94%"}, {"frequency_cm-1": 208, "symmetry": "Au", "allowed_in": "infrared", "gruneisen_parameter": 0.96, "slope_cm-1_per_GPa": 6.4, "kinetic_energy_and_motion": "F 78%, Au 22%"}, {"frequency_cm-1": 208, "symmetry": "Bg", "allowed_in": "Raman", "gruneisen_parameter": 1.35, "slope_cm-1_per_GPa": 9.0, "kinetic_energy_and_motion": "F 92%"}, {"frequency_cm-1": 221, "symmetry": "Au", "allowed_in": "infrared", "gruneisen_parameter": 0.53, "slope_cm-1_per_GPa": 3.8, "kinetic_energy_and_motion": "F 96%"}, {"frequency_cm-1": 223, "symmetry": "Ag", "allowed_in": "Raman", "gruneisen_parameter": 0.94, "slope_cm-1_per_GPa": 6.7, "kinetic_energy_and_motion": "F 95%"}, {"frequency_cm-1": 229, "symmetry": "Bu", "allowed_in": "infrared", "gruneisen_parameter": 0.72, "slope_cm-1_per_GPa": 5.3, "kinetic_energy_and_motion": "F 95%"}, {"frequency_cm-1": 231, "symmetry": "Bg", "allowed_in": "Raman", "gruneisen_parameter": 0.22, "slope_cm-1_per_GPa": 1.6, "kinetic_energy_and_motion": "F 93%"}, {"frequency_cm-1": 235, "symmetry": "Bu", "allowed_in": "infrared", "gruneisen_parameter": 0.57, "slope_cm-1_per_GPa": 4.3, "kinetic_energy_and_motion": "F 91%"}, {"frequency_cm-1": 235, "symmetry": "Au", "allowed_in": "infrared", "gruneisen_parameter": 0.31, "slope_cm-1_per_GPa": 2.4, "kinetic_energy_and_motion": "F 87%"}, {"frequency_cm-1": 238, "symmetry": "Ag", "allowed_in": "Raman", "gruneisen_parameter": 0.32, "slope_cm-1_per_GPa": 2.4, "kinetic_energy_and_motion": "F 95%"}, {"frequency_cm-1": 243, "symmetry": "Bu", "allowed_in": "infrared", "gruneisen_parameter": 0.4, "slope_cm-1_per_GPa": 3.2, "kinetic_energy_and_motion": "F 94%"}, {"frequency_cm-1": 258, "symmetry": "Au", "allowed_in": "infrared", "gruneisen_parameter": 0.74, "slope_cm-1_per_GPa": 6.2, "kinetic_energy_and_motion": "F 94%"}, {"frequency_cm-1": 261, "symmetry": "Ag", "allowed_in": "Raman", "gruneisen_parameter": 1.27, "slope_cm-1_per_GPa": 10.7, "kinetic_energy_and_motion": "F 95%"}, {"frequency_cm-1": 276, "symmetry": "Bg", "allowed_in": "Raman", "gruneisen_parameter": 1.33, "slope_cm-1_per_GPa": 11.8, "kinetic_energy_and_motion": "F 98%"}, {"frequency_cm-1": 286, "symmetry": "Ag", "allowed_in": "Raman", "gruneisen_parameter": 0.36, "slope_cm-1_per_GPa": 3.3, "kinetic_energy_and_motion": "F 96%"}, {"frequency_cm-1": 293, "symmetry": "Bg", "allowed_in": "Raman", "gruneisen_parameter": 0.02, "slope_cm-1_per_GPa": 0.2, "kinetic_energy_and_motion": "F 96%; stretches Au–F"}, {"frequency_cm-1": 333, "symmetry": "Bg", "allowed_in": "Raman", "gruneisen_parameter": 0.71, "slope_cm-1_per_GPa": 7.6, "kinetic_energy_and_motion": "F 97%"}, {"frequency_cm-1": 344, "symmetry": "Ag", "allowed_in": "Raman", "gruneisen_parameter": 0.51, "slope_cm-1_per_GPa": 5.6, "kinetic_energy_and_motion": "F 94%; stretches Au–F"}, {"frequency_cm-1": 352, "symmetry": "Au", "allowed_in": "infrared", "gruneisen_parameter": 0.19, "slope_cm-1_per_GPa": 2.1, "kinetic_energy_and_motion": "F 90%; stretches Au–F"}, {"frequency_cm-1": 354, "symmetry": "Bu", "allowed_in": "infrared", "gruneisen_parameter": 0.22, "slope_cm-1_per_GPa": 2.5, "kinetic_energy_and_motion": "F 88%; stretches Au–F"}, {"frequency_cm-1": 368, "symmetry": "Bu", "allowed_in": "infrared", "gruneisen_parameter": 0.58, "slope_cm-1_per_GPa": 6.8, "kinetic_energy_and_motion": "F 86%; stretches Au–F"}, {"frequency_cm-1": 374, "symmetry": "Au", "allowed_in": "infrared", "gruneisen_parameter": 0.61, "slope_cm-1_per_GPa": 7.3, "kinetic_energy_and_motion": "F 85%, Au 15%; stretches Au–F"}, {"frequency_cm-1": 490, "symmetry": "Ag", "allowed_in": "Raman", "gruneisen_parameter": 0.23, "slope_cm-1_per_GPa": 3.7, "kinetic_energy_and_motion": "F 95%; stretches Au–F"}, {"frequency_cm-1": 509, "symmetry": "Bg", "allowed_in": "Raman", "gruneisen_parameter": 0.23, "slope_cm-1_per_GPa": 3.8, "kinetic_energy_and_motion": "F 92%; stretches Au–F"}, {"frequency_cm-1": 516, "symmetry": "Au", "allowed_in": "infrared", "gruneisen_parameter": 0.13, "slope_cm-1_per_GPa": 2.1, "kinetic_energy_and_motion": "F 97%; stretches Au–F"}, {"frequency_cm-1": 520, "symmetry": "Bu", "allowed_in": "infrared", "gruneisen_parameter": 0.11, "slope_cm-1_per_GPa": 1.9, "kinetic_energy_and_motion": "F 97%; stretches Au–F"}, {"frequency_cm-1": 524, "symmetry": "Bg", "allowed_in": "Raman", "gruneisen_parameter": 0.07, "slope_cm-1_per_GPa": 1.3, "kinetic_energy_and_motion": "F 99%; stretches Au–F"}, {"frequency_cm-1": 528, "symmetry": "Ag", "allowed_in": "Raman", "gruneisen_parameter": 0.11, "slope_cm-1_per_GPa": 1.8, "kinetic_energy_and_motion": "F 96%; stretches Au–F"}, {"frequency_cm-1": 532, "symmetry": "Bu", "allowed_in": "infrared", "gruneisen_parameter": 0.12, "slope_cm-1_per_GPa": 2.1, "kinetic_energy_and_motion": "F 94%; stretches Au–F"}, {"frequency_cm-1": 535, "symmetry": "Au", "allowed_in": "infrared", "gruneisen_parameter": 0.15, "slope_cm-1_per_GPa": 2.5, "kinetic_energy_and_motion": "F 94%; stretches Au–F"}, {"frequency_cm-1": 579, "symmetry": "Bu", "allowed_in": "infrared", "gruneisen_parameter": -0.03, "slope_cm-1_per_GPa": -0.5, "kinetic_energy_and_motion": "F 88%; stretches Au–F"}, {"frequency_cm-1": 581, "symmetry": "Au", "allowed_in": "infrared", "gruneisen_parameter": 0.01, "slope_cm-1_per_GPa": 0.2, "kinetic_energy_and_motion": "F 87%; stretches Au–F"}, {"frequency_cm-1": 582, "symmetry": "Ag", "allowed_in": "Raman", "gruneisen_parameter": -0.01, "slope_cm-1_per_GPa": -0.1, "kinetic_energy_and_motion": "F 87%; stretches Au–F"}, {"frequency_cm-1": 587, "symmetry": "Bg", "allowed_in": "Raman", "gruneisen_parameter": -0.01, "slope_cm-1_per_GPa": -0.3, "kinetic_energy_and_motion": "F 90%; stretches Au–F"}, {"frequency_cm-1": 588, "symmetry": "Ag", "allowed_in": "Raman", "gruneisen_parameter": -0.01, "slope_cm-1_per_GPa": -0.2, "kinetic_energy_and_motion": "F 88%; stretches Au–F"}, {"frequency_cm-1": 598, "symmetry": "Au", "allowed_in": "infrared", "gruneisen_parameter": 0.04, "slope_cm-1_per_GPa": 0.8, "kinetic_energy_and_motion": "F 90%; stretches Au–F"}, {"frequency_cm-1": 600, "symmetry": "Bu", "allowed_in": "infrared", "gruneisen_parameter": 0.08, "slope_cm-1_per_GPa": 1.6, "kinetic_energy_and_motion": "F 88%; stretches Au–F"}, {"frequency_cm-1": 618, "symmetry": "Bg", "allowed_in": "Raman", "gruneisen_parameter": 0.08, "slope_cm-1_per_GPa": 1.6, "kinetic_energy_and_motion": "F 85%; stretches Au–F"}], "bulk_modulus_GPa": 31, "percent_change_of_axes_for_1_percent_of_volume": {"a": 0.48, "b": 0.1, "c": 0.38}}, "structure": {"cell": {"a": 5.117, "b": 10.645, "c": 7.63, "beta": 132.19}, "sites": [["Au", "2a", 0, 0, 0], ["Au", "4e", 0.1346, 0.1805, 0.4523], ["F", "4e", 0.0545, 0.6553, 0.7052], ["F", "4e", 0.1832, 0.5976, 0.3599], ["F", "4e", 0.3384, 0.0223, 0.6067], ["F", "4e", 0.4178, 0.2306, 0.2468]], "relaxed_in": "r²SCAN+rVV10", "starting_structure": "a measured one from the Crystallography Open Database"}, "ground_state": {"method": "r²SCAN+rVV10", "program": "dft", "energy_above_hull_meV_per_atom": 0, "magnetic_order": "ferromagnetic", "kind_of_order_is_decided_in_this_method": false}, "notes_on_the_results": {"notes": ["Those differ slightly, which adds to the error of any difference between the runs, and can by itself fail a check.", "A separate calculation of its harmonic spectrum, by frozen waves, found no imaginary mode at its own wavevectors.", "The remaining notes are on the crystal's structure and ground state.", "The magnetic order is undecided, since the lowest states are too close to rank with confidence.", "The gap depends on the order: in r²SCAN+rVV10 and on the same k-points, another state, with opposed spins and no net moment, has a gap that is 0.07 eV wider."]}, "run_times": {"this_property": ["r²SCAN+rVV10 relaxation in a fixed cell, 9 runs (22 atoms, 128 k-points, spin-polarised): from 26 s (1 step) to 78 s (7 steps) on 16 vCPUs (AMD EPYC), summing to 7.2 min.", "r²SCAN+rVV10 finite-difference Γ-point phonons with their ground state (22 atoms, 72 k-points, spin-polarised): 23 min on 16 vCPUs (AMD EPYC).", "r²SCAN+rVV10 finite-difference Γ-point phonons with their ground state, 3 runs (22 atoms, 320 k-points, spin-polarised): 30 to 64 min each on 16 vCPUs (AMD EPYC), summing to 2.3 h.", "Together these used 45 vCPU-hours."]}}